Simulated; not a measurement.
{"formula": "Cs2SiSe4", "space_group": "C2/m", "property": "infrared spectrum", "method": {"name": "r²SCAN+rVV10, from the harmonic vibrations at Γ and the Born charges, with the response to a field in r²SCAN", "program": "dft", "known_error": "In our tests of r²SCAN on 200 measured infrared and Raman lines of 41 crystals, half of the frequencies were within 1.6% and nine in ten within 7%, soft ones worst, but no intensity was compared with a measurement."}, "notes": ["By symmetry, the optical modes are 13Ag + 8Bg, seen in Raman spectra alone; and 7Au + 11Bu, seen in infrared spectra alone.", "Only a few kinds of bond are examined in naming a mode's motion, so it may also stretch others.", "The lines are at their harmonic, transverse frequencies. Stability away from Γ wasn't calculated. Intensities are areas, averaged over directions and for a mole of the formula as it's written. A relative one has the largest as 100, and is null where symmetry forbids the line. Brackets give the direction of the field that is absorbed. Only the main shares of the kinetic energy are given.", "The remaining notes are on the crystal's structure and ground state.", "The gap in r²SCAN+rVV10 is typically 20 to 30% too narrow, by our tests."], "structure": {"cell": {"a": 15.162, "b": 7.577, "c": 10.027, "beta": 121.97}, "sites": [["Cs", "4i", 0.0878, 0, 0.3522], ["Cs", "4i", 0.3407, 0, 0.2186], ["Si", "4i", 0.3435, 0, 0.7997], ["Se", "4i", 0.1869, 0, 0.7687], ["Se", "4i", 0.3731, 0, 0.6072], ["Se", "8j", 0.0887, 0.2554, 0.0361]], "relaxed_in": "r²SCAN+rVV10", "starting_structure": "a measured one from the Crystallography Open Database"}, "values": {"infrared_active_lines": 18, "strongest_line_cm-1": 501, "its_intensity_km_per_mol": 315, "total_intensity_km_per_mol": 809, "highest_polar_longitudinal_frequency_cm-1": 518, "lines": [{"frequency_cm-1": 31, "symmetry": "Bg", "relative_intensity": null, "raman_active": true, "kinetic_energy": "Se 64%, Cs 30%", "motion": "turns Si₂Se₈ groups"}, {"frequency_cm-1": 39, "symmetry": "Bg", "relative_intensity": null, "raman_active": true, "kinetic_energy": "Cs 67%, Se 33%"}, {"frequency_cm-1": 42, "symmetry": "Au (∥ b)", "relative_intensity": 0, "raman_active": false, "kinetic_energy": "Cs 68%, Se 32%"}, {"frequency_cm-1": 43, "symmetry": "Ag", "relative_intensity": null, "raman_active": true, "kinetic_energy": "Cs 58%, Se 37%"}, {"frequency_cm-1": 49, "symmetry": "Ag", "relative_intensity": null, "raman_active": true, "kinetic_energy": "Cs 79%, Se 21%"}, {"frequency_cm-1": 52, "symmetry": "Bg", "relative_intensity": null, "raman_active": true, "kinetic_energy": "Se 51%, Cs 48%"}, {"frequency_cm-1": 53, "symmetry": "Bu (⊥ b)", "relative_intensity": 0, "raman_active": false, "kinetic_energy": "Cs 89%"}, {"frequency_cm-1": 53, "symmetry": "Ag", "relative_intensity": null, "raman_active": true, "kinetic_energy": "Cs 98%"}, {"frequency_cm-1": 56, "symmetry": "Bu (⊥ b)", "relative_intensity": 2, "raman_active": false, "kinetic_energy": "Cs 74%, Se 25%"}, {"frequency_cm-1": 58, "symmetry": "Ag", "relative_intensity": null, "raman_active": true, "kinetic_energy": "Cs 83%, Se 17%"}, {"frequency_cm-1": 58, "symmetry": "Bg", "relative_intensity": null, "raman_active": true, "kinetic_energy": "Se 72%, Cs 26%", "motion": "turns Si₂Se₈ groups"}, {"frequency_cm-1": 62, "symmetry": "Au (∥ b)", "relative_intensity": 12, "raman_active": false, "kinetic_energy": "Cs 55%, Se 42%"}, {"frequency_cm-1": 69, "symmetry": "Bu (⊥ b)", "relative_intensity": 8, "raman_active": false, "kinetic_energy": "Cs 69%, Se 29%"}, {"frequency_cm-1": 73, "symmetry": "Ag", "relative_intensity": null, "raman_active": true, "kinetic_energy": "Se 56%, Cs 41%"}, {"frequency_cm-1": 74, "symmetry": "Bu (⊥ b)", "relative_intensity": 6, "raman_active": false, "kinetic_energy": "Se 81%, Cs 18%", "motion": "bends Si₂Se₈ groups"}, {"frequency_cm-1": 75, "symmetry": "Au (∥ b)", "relative_intensity": 0, "raman_active": false, "kinetic_energy": "Se 68%, Cs 31%", "motion": "bends Si₂Se₈ groups"}, {"frequency_cm-1": 76, "symmetry": "Bg", "relative_intensity": null, "raman_active": true, "kinetic_energy": "Se 76%, Cs 22%", "motion": "bends Si₂Se₈ groups"}, {"frequency_cm-1": 80, "symmetry": "Bu (⊥ b)", "relative_intensity": 13, "raman_active": false, "kinetic_energy": "Cs 58%, Se 38%"}, {"frequency_cm-1": 85, "symmetry": "Ag", "relative_intensity": null, "raman_active": true, "kinetic_energy": "Se 70%, Cs 26%", "motion": "bends Si₂Se₈ groups"}, {"frequency_cm-1": 88, "symmetry": "Au (∥ b)", "relative_intensity": 0, "raman_active": false, "kinetic_energy": "Se 98%", "motion": "bends Si₂Se₈ groups"}, {"frequency_cm-1": 103, "symmetry": "Ag", "relative_intensity": null, "raman_active": true, "kinetic_energy": "Se 83%", "motion": "bends Si₂Se₈ groups"}, {"frequency_cm-1": 106, "symmetry": "Bg", "relative_intensity": null, "raman_active": true, "kinetic_energy": "Se 95%", "motion": "bends Si₂Se₈ groups"}, {"frequency_cm-1": 108, "symmetry": "Bu (⊥ b)", "relative_intensity": 6, "raman_active": false, "kinetic_energy": "Se 98%", "motion": "bends Si₂Se₈ groups"}, {"frequency_cm-1": 116, "symmetry": "Bu (⊥ b)", "relative_intensity": 4, "raman_active": false, "kinetic_energy": "Se 92%", "motion": "bends Si₂Se₈ groups"}, {"frequency_cm-1": 118, "symmetry": "Bg", "relative_intensity": null, "raman_active": true, "kinetic_energy": "Se 92%", "motion": "bends Si₂Se₈ groups"}, {"frequency_cm-1": 131, "symmetry": "Au (∥ b)", "relative_intensity": 3, "raman_active": false, "kinetic_energy": "Se 94%", "motion": "bends Si₂Se₈ groups"}, {"frequency_cm-1": 134, "symmetry": "Ag", "relative_intensity": null, "raman_active": true, "kinetic_energy": "Se 95%", "motion": "bends Si₂Se₈ groups"}, {"frequency_cm-1": 147, "symmetry": "Ag", "relative_intensity": null, "raman_active": true, "kinetic_energy": "Se 86%", "motion": "bends Si₂Se₈ groups"}, {"frequency_cm-1": 175, "symmetry": "Bu (⊥ b)", "relative_intensity": 0, "raman_active": false, "kinetic_energy": "Se 89%", "motion": "bends Si₂Se₈ groups"}, {"frequency_cm-1": 220, "symmetry": "Ag", "relative_intensity": null, "raman_active": true, "kinetic_energy": "Se 98%", "motion": "stretches Si–Se symmetrically"}, {"frequency_cm-1": 223, "symmetry": "Bu (⊥ b)", "relative_intensity": 2, "raman_active": false, "kinetic_energy": "Se 99%", "motion": "stretches Si–Se symmetrically"}, {"frequency_cm-1": 249, "symmetry": "Au (∥ b)", "relative_intensity": 0, "raman_active": false, "kinetic_energy": "Se 100%", "motion": "stretches Se–Se"}, {"frequency_cm-1": 255, "symmetry": "Ag", "relative_intensity": null, "raman_active": true, "kinetic_energy": "Se 100%", "motion": "stretches Se–Se"}, {"frequency_cm-1": 368, "symmetry": "Bg", "relative_intensity": null, "raman_active": true, "kinetic_energy": "Si 83%, Se 17%", "motion": "stretches Si–Se antisymmetrically"}, {"frequency_cm-1": 392, "symmetry": "Bu (⊥ b)", "relative_intensity": 63, "raman_active": false, "kinetic_energy": "Si 80%, Se 20%", "motion": "stretches Si–Se symmetrically"}, {"frequency_cm-1": 393, "symmetry": "Au (∥ b)", "relative_intensity": 35, "raman_active": false, "kinetic_energy": "Si 86%", "motion": "stretches Si–Se antisymmetrically"}, {"frequency_cm-1": 401, "symmetry": "Ag", "relative_intensity": null, "raman_active": true, "kinetic_energy": "Si 80%, Se 20%", "motion": "stretches Si–Se symmetrically"}, {"frequency_cm-1": 501, "symmetry": "Bu (⊥ b)", "relative_intensity": 100, "raman_active": false, "kinetic_energy": "Si 84%, Se 16%", "motion": "stretches Si–Se antisymmetrically"}, {"frequency_cm-1": 504, "symmetry": "Ag", "relative_intensity": null, "raman_active": true, "kinetic_energy": "Si 85%", "motion": "stretches Si–Se antisymmetrically"}]}, "ground_state": {"method": "r²SCAN+rVV10", "program": "dft", "energy_above_hull_meV_per_atom": 0, "magnetic_order": "none"}, "notes_on_the_results": {"notes": ["The Born charges, as means over directions and each element's atoms, are 1.33 for Cs, 1.99 for Si and −1.16 for Se. A line's dipole needn't follow from the mean Born charges, since their principal values run from 1.03 to 1.66 for Cs, from 1.54 to 2.60 for Si and from −2.74 to −0.19 for Se."]}, "run_times": {"this_property": ["r²SCAN+rVV10 finite-difference Γ-point phonons with their ground state (14 atoms, 36 k-points): 2.3 min on 16 vCPUs (Intel Xeon).", "r²SCAN DFPT permittivity and Born charges with their ground state (14 atoms, 36 k-points, further k-points of its own for the field's response): 46 s on 16 vCPUs (AMD EPYC).", "Together these used 49 vCPU-minutes."]}}